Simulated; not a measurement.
{"formula": "Ba3Ag2PuO9", "space_group": "P-3m1", "property": "electric field gradients and quadrupole couplings", "method": {"name": "r²SCAN", "program": "dft", "known_error": "In our tests on 74 crystals, none a known magnet or with a U, 83 quadrupole couplings lay typically 10% from the measured ones, but small ones can be far off, and in four salts with nearly degenerate d orbitals Fe's Mössbauer splittings were mostly 1.6 to 3 times too large."}, "notes": ["The gradients are for atoms at rest. Vzz is the tensor's principal value of largest size. A coupling is the size of eQVzz/h, for the isotope's tabulated quadrupole moment Q (Stone, IAEA, INDC(NDS)-0833, 2021). A site's number counts its element's sites in the structure's order.", "Spin–orbit coupling is left out, which can move the gradients at and beside Pu. In our tests it moved some heavy elements' by next to nothing, and Bi's in Bi₂Se₃ by over half.", "The gradients are those of the magnetic state, whose order, uneven filling of the orbitals or slight distortion can give a site a gradient or an asymmetry that the structure's symmetry forbids. Where it makes a site's atoms differ, the largest is given. An NQR line leaves out the hyperfine field of that order, which would split it.", "The remaining notes are on the crystal's structure and ground state.", "A partly filled 5f shell has several states in r²SCAN, and a calculation can end in one that is up to 0.1 eV per atom above the lowest, with another gap and another ranking of the magnetic orders.", "r²SCAN puts the filled 5f levels of plutonium too high and the empty ones too low, which can close a gap.", "Without a U, r²SCAN can turn an insulating oxide or halide with moments into a metal.", "r²SCAN can give a metal moments that are too large, or that the real one lacks, and can choose the wrong order."], "caution": "The crystal's structure or ground state is in some doubt; see the notes after the results.", "values": {"sites": {"Ag": {"Vzz_1e21_V_per_m2": -1.67, "asymmetry": 0.14}, "Ba1": {"Vzz_1e21_V_per_m2": 5.27, "asymmetry": 0.01, "isotope": "137Ba", "quadrupole_coupling_size_MHz": 30.1, "highest_NQR_line_MHz": 15.0}, "Ba2": {"Vzz_1e21_V_per_m2": -2.09, "asymmetry": 0.0, "isotope": "137Ba", "quadrupole_coupling_size_MHz": 11.9, "highest_NQR_line_MHz": 5.96}, "Pu": {"Vzz_1e21_V_per_m2": null}, "O1": {"Vzz_1e21_V_per_m2": 20.2, "asymmetry": 0.02, "Vzz_axis": "towards a neighbouring Ag", "isotope": "17O", "quadrupole_coupling_size_MHz": 12.5, "highest_NQR_line_MHz": 3.76}, "O2": {"Vzz_1e21_V_per_m2": 6.68, "asymmetry": 0.02, "Vzz_axis": "towards a neighbouring Pu", "isotope": "17O", "quadrupole_coupling_size_MHz": 4.13, "highest_NQR_line_MHz": 1.24}}}, "structure": {"cell": {"a": 5.952, "c": 7.408}, "sites": [["Ag", "2d", "1/3", "2/3", 0.1642], ["Ba", "1a", 0, 0, 0], ["Ba", "2d", "1/3", "2/3", 0.7011], ["Pu", "1b", 0, 0, 0.5], ["O", "3e", 0.5, 0, 0], ["O", "6i", 0.158, 0.842, 0.3434]], "relaxed_in": "r²SCAN", "starting_structure": "a calculated one from the Alexandria database"}, "ground_state": {"method": "r²SCAN", "program": "dft", "energy_above_hull_meV_per_atom": 27, "magnetic_order": "antiferromagnetic"}, "notes_on_the_results": {"notes": ["In 10²¹ V/m², Vzz comes out as −4.0 (asymmetry 0.13) at Pu. That isn't given as a value, since the f shell may be partly filled, and this calculation can't be relied on for which of its orbitals are filled.", "By Löwdin's projections, O1's p orbital along the axis of Vzz holds 1.32 electrons, and the two across it 1.80 each on average; O2's p orbital along the axis of Vzz holds 1.48 electrons, and the two across it 1.64 each on average. These counts move charge from anions to cations, so they compare only between sites with like neighbours, and to about 0.03 electron. In our tests such counts followed large changes of a gradient, but not always those of about 10%.", "At Ag, Ba1 and Ba2, a coarser mesh of k-points may change the gradient by up to a quarter, or by 0.04 × 10²¹ V/m² where it is small.", "The remaining notes are on the crystal's structure and ground state.", "The ground state's moments on plutonium are the spins alone, without the orbital moments that spin–orbit coupling brings. The real moments on plutonium, and their order, may be quite different, or they may vanish."]}, "run_times": {"this_property": ["r²SCAN single point with electric field gradients, 2 runs (30 atoms, spin-polarised): 50 s (120 k-points) and 3.2 min (224 k-points) on 16 vCPUs.", "r²SCAN single point (30 atoms, 288 k-points, spin-polarised): 6.0 min on 16 vCPUs (Intel Xeon).", "Together these used 2.7 vCPU-hours."]}}